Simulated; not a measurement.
{"property": "formation energy and charge levels of a defect in a 2D semiconductor or insulator", "host": "monolayer MoSSe (Janus 2H)", "formula": "MoSSe", "defect": "an adatom of Pd on the Se face", "symbol": "Pd_ad", "series": ["Adatoms on the Se face, in monolayer MoSSe, with what is put in changing", "Monolayers with Pd as an adatom, with the host changing"], "method": "Plane-wave PAW DFT in our DFT code, on a free-standing monolayer that repeats only in its plane, with no symmetry and no vibrations. r²SCAN+rVV10 made 88 rough relaxations in a cell of 48 sites at one k-point, from different sites, remade bonds, random moves and net spins, and from the lowest neutral shapes among 120 relaxations in a learned potential. The search had no starts from the learned potential PET-MAD. In 3,051 other cases its starts gave a neutral form over 0.1 eV (4% of a typical gap) below the other first starts' in 1.0%, and such a form of another defect in 2.4%. That test covered only neutral states. r²SCAN+rVV10 relaxed the lowest few at each charge in the main cell of 108 sites at Γ, and HSE06, which has no dispersion here, relaxed the lowest few of those, and each charge's shape at the next. r²SCAN+rVV10 also tried HSE06's lowest. rev-vdW-DF2 relaxed only r²SCAN+rVV10's lowest, or failing that HSE06's. Each of these three functionals has its own lattice, which is held. Forces were brought under 0.025 eV/Å. The charges from −2 to +2 were tried. The screened hybrid is a single point on HSE06's structure. It is r²SCAN with a share of exact exchange that follows the sheet's calculated screening, from 6% at short range to 100% at long range. Spin–orbit coupling is only in the values that name it, which are single points with any moment along the normal. Each listed charge's lowest state in the main cell was tested by our DFT code's search for lower electronic states. A charged cell is corrected to a lone defect by our own form of the dielectric-slab correction (after Komsa and others, Phys. Rev. X 4, 031044), with r²SCAN+rVV10's static polarisabilities and the far atoms' potentials. The large cell has 243 sites.", "lab_check_and_known_error": "This kind missed its lab check for levels, sites and ionisation energies, and passed it for the type of doping. The levels were measured by tunnelling in Mo and W dichalcogenides on substrates, while these sheets are free, and are themselves uncertain by 0.1 to 0.35 eV. With spin–orbit shifts added, HSE06's one-electron levels missed 21 measured depths by 0.30 eV on average (14% of the gap, against a mark of 10%), mostly by being shallower, and ordered 87% of clearly different pairs rightly. Its charge transition levels missed 12 by 0.29 eV (15%), the screened hybrid's by 0.27 (14%), and both ordered only 55% rightly. HSE06 had the measured type of doping in 24 of 26 cases, and the site, shape or spin in 10 of 14, some of them measured on thicker crystals, and two hosts' ionisation energies missed by 3% on average. Before doubtful measurements were set aside those were 25 of 29, 10 of 15 and, for three hosts, 6%. No formation energy was checked against a measurement. In r²SCAN+rVV10, and mostly in Mo and W dichalcogenides, a cell about twice as large moved formation energies and levels by 0.02 eV on average (under 1% of the mean energy or gap), though a shallow carrier's can move by 0.2. In that functional VASP repeated 49 formation energies to 0.02 eV on average (0.7% of their mean size), and 99 levels to under 0.01 eV (0.3% of the gap). In 59 cases from across this kind, a search with three times the starts found an HSE06 state that was over 0.1 eV lower (4% of a typical gap) at 10 of 195 charges, by up to 0.85 eV, though at none in a Mo or W dichalcogenide.", "definitions": "A defect counts as named while its guests stay near their sites and no other atom leaves its own by most of a bond. Other defects of the same atoms, such as swaps, weren't searched in full. Charge transition levels are thermodynamic, between the lowest shapes and spins found at each charge, and include the weakly screened energy of charging a sheet in vacuum. Of the band gaps, only the screened hybrid's and G₀W₀'s have that energy too, so a level just beyond another method's edge (a negative depth) can be inside a free sheet's gap. The screened hybrid's depths can be a few tenths of an eV too large, as its gap is mostly wider than G₀W₀'s and lacks spin–orbit coupling. A substrate or a dielectric would narrow the gap, and make donors and acceptors shallower. A carrier spreads over the cell if its mean weight on the outer half of the atoms is over 60% of that on all. A charge that is only such a carrier isn't counted, and a method that doesn't hold a charge has no value for its levels. A defect that is positive at mid-gap acts as a donor, and one that is negative as an acceptor, while a neutral one may still be a deep trap. There two charges are given where a level lies within 0.1 eV, and a neutral defect's spread carrier counts as given up. The screening length is 2π times the in-plane polarisability. One-electron levels are Kohn–Sham eigenvalues above that method's valence band, aligned by the far atoms with no charge correction. They're among the ten bands on either side of the last filled one, less those that spread over the cell. Without spin or spin–orbit coupling each holds two electrons. HSE06's solid reservoirs have r²SCAN+rVV10's cells, which are scaled to its own minimum unless they hold layers, chains or molecules. In a limit that is rich in one of the host's elements, the monolayer sets the other's, and no further compound is considered. A method in which the monolayer is unstable against its elements has no such limits. Heights count from the bent sheet, and nearest atoms are in Å from the defect's middle, with z along the normal. Moments are Hirshfeld's. A small v is a vacancy.", "notes": ["HSE06 suits metals poorly, so its formation energies that rest on metallic Pd are less sure, though the levels don't rest on that. In HSE06, r²SCAN+rVV10 and rev-vdW-DF2 that metal has a cohesion of about 3.0, 4.4 and 4.0 eV an atom.", "Pd_ad(-1) is counted, in r²SCAN+rVV10 and the runs that start from it, with another shape. There: One Pd lies 1.74 Å beyond the sheet's outer plane of atoms, in a hollow, with 3 Se at 2.51 Å.", "In HSE06 the level to the charge +2 lies well inside the valence band, and isn't listed.", "In HSE06 the level to the charge -2 lies well inside the conduction band, and isn't listed.", "In the screened hybrid the charge +1 is stable over less than 0.15 eV, which is within the method's error."], "host_values": {"vacuum": "Energies count from the mean of the two faces' vacuum levels. In HSE06 that of the S face, at positive z, lies 0.78 eV above the Se face's.", "lattice_constants_Å": {"HSE06": [3.215], "r²SCAN+rVV10": [3.237], "rev-vdW-DF2": [3.236]}, "bonds_in_HSE06_Å": {"Mo–S": [2.4], "Mo–Se": [2.5]}, "band_gap_eV": {"HSE06": 2.1, "screened hybrid": 2.59, "r²SCAN+rVV10": 1.67, "rev-vdW-DF2": 1.61, "r²SCAN+rVV10 with spin–orbit coupling": 1.6, "G₀W₀ from r²SCAN, on HSE06's structure": 2.33}, "valence_band_from_the_vacuum_eV": {"HSE06": -6.07, "screened hybrid": -6.33, "r²SCAN+rVV10": -5.88, "rev-vdW-DF2": -5.86, "r²SCAN+rVV10 with spin–orbit coupling": -5.82}, "static_screening_length_in_r²SCAN+rVV10_Å": 46.3, "formation_energy_eV_per_formula_unit": {"HSE06": -2.58, "r²SCAN+rVV10": -2.38, "rev-vdW-DF2": -2.23}}, "formation_energy_when_neutral_eV": {"from fcc Pd": {"HSE06": 1.55, "r²SCAN+rVV10": 2.07, "rev-vdW-DF2": 1.98, "r²SCAN+rVV10 in the large cell": 2.06}}, "energy_released_as_the_free_neutral_atom_joins_the_sheet_eV": {"HSE06": 1.4, "r²SCAN+rVV10": 2.35, "rev-vdW-DF2": 2.05, "r²SCAN+rVV10 in the large cell": 2.36}, "charge_with_the_Fermi_level_at_mid_gap": {"HSE06": "0", "screened hybrid": "0", "r²SCAN+rVV10": "0", "rev-vdW-DF2": "0"}, "charges_stable_within_the_gap": {"HSE06": [0], "screened hybrid": [1, 0]}, "charge_transition_levels": [{"transition": "(+1/0)", "from_the_vacuum_eV": {"HSE06": -6.29, "screened hybrid": -6.25, "r²SCAN+rVV10": -6.13, "rev-vdW-DF2": -6.17, "r²SCAN+rVV10 with spin–orbit coupling": -6.12, "r²SCAN+rVV10 in the large cell": -6.11}, "above_the_valence_band_eV": {"HSE06": -0.22, "screened hybrid": 0.08, "r²SCAN+rVV10": -0.25, "rev-vdW-DF2": -0.31, "r²SCAN+rVV10 with spin–orbit coupling": -0.3, "r²SCAN+rVV10 in the large cell": -0.23}, "below_the_conduction_band_eV": {"HSE06": 2.32, "screened hybrid": 2.51, "r²SCAN+rVV10": 1.92, "rev-vdW-DF2": 1.92, "r²SCAN+rVV10 with spin–orbit coupling": 1.9, "r²SCAN+rVV10 in the large cell": 1.9}}, {"transition": "(0/-1)", "caution": "Some of these results are doubtful; see the notes after them.", "from_the_vacuum_eV": {"HSE06": -3.71, "screened hybrid": -3.74, "r²SCAN+rVV10": -3.66, "rev-vdW-DF2": -3.86, "r²SCAN+rVV10 with spin–orbit coupling": -3.66, "r²SCAN+rVV10 in the large cell": -3.65}, "above_the_valence_band_eV": {"HSE06": 2.36, "screened hybrid": 2.59, "r²SCAN+rVV10": 2.22, "rev-vdW-DF2": 2.0, "r²SCAN+rVV10 with spin–orbit coupling": 2.16, "r²SCAN+rVV10 in the large cell": 2.23}, "below_the_conduction_band_eV": {"HSE06": -0.25, "screened hybrid": 0.0, "r²SCAN+rVV10": -0.55, "rev-vdW-DF2": -0.39, "r²SCAN+rVV10 with spin–orbit coupling": -0.56, "r²SCAN+rVV10 in the large cell": -0.56}, "notes_on_the_results": {"caution": ["At the charge -1, r²SCAN+rVV10 has another shape or spin than HSE06, and rev-vdW-DF2 starts from that. At the charge -1 the carrier is lower when spread over the cell in r²SCAN+rVV10, where a higher state that holds it is counted."]}}], "agreement_of_the_methods": "HSE06, r²SCAN+rVV10 and rev-vdW-DF2 agree on the sign of the formation energy from the elements, and span 0.52 eV, or 25% of the largest. HSE06, screened hybrid, r²SCAN+rVV10 and rev-vdW-DF2 agree on its charge at mid-gap. From the vacuum, the 4 functionals' (+1/0) levels span 0.16 eV, or 8% of HSE06's gap. From the vacuum, the 4 functionals' (0/-1) levels span 0.20 eV, or 10% of HSE06's gap.", "states": [{"charge": 1, "method": "HSE06", "net_spin_μB": 1, "structure": "One Pd lies 1.42 Å beyond the sheet's outer plane of atoms, in line with a site of Mo along the normal, with 3 Se at 2.45 Å and 1 Mo at 3.00 Å.", "largest_moments_μB": ["Pd 0.24", "Mo 0.18", "Mo 0.07", "Mo 0.07", "Mo 0.06", "Mo 0.06", "Mo 0.05"], "Bader_charges_e": ["Pd +0.12"], "one_electron_levels_in_the_gap_eV": {"HSE06": ["1.96: up, empty, 77% on Mo, 10% on S, 9% on Se, 5% on Pd", "0.28: down, empty, 47% on Mo, 21% on Pd, 18% on Se, 15% on S"], "r²SCAN+rVV10 with spin–orbit coupling": ["0.04: empty"]}, "charge_correction_eV": 0.79, "nearest_atoms": ["Pd 0.00 0.00 -3.07", "Se 0.01 2.00 -1.66", "Se -1.73 -1.01 -1.66", "Se 1.74 -1.01 -1.67", "Mo 0.00 0.00 -0.07"]}, {"charge": 0, "method": "HSE06", "net_spin_μB": 0, "structure": "One Pd lies 1.45 Å beyond the sheet's outer plane of atoms, in line with a site of Mo along the normal, with 3 Se at 2.44 Å and 1 Mo at 3.04 Å.", "Bader_charges_e": ["Pd +0.02"], "one_electron_levels_in_the_gap_eV": {"HSE06": [], "r²SCAN+rVV10 with spin–orbit coupling": ["0.02 (×4): filled"]}, "nearest_atoms": ["Pd 0.00 0.00 -3.11", "Se 1.72 -0.99 -1.70", "Se -1.72 -0.99 -1.70", "Se 0.00 1.99 -1.70", "Mo 0.00 0.00 -0.07"], "next_states_found": [{"higher_by_eV": {"HSE06": 0.15}, "net_spin_μB": 0, "structure": "One Pd lies 1.81 Å beyond the sheet's outer plane of atoms, in a hollow, with 3 Se at 2.58 Å."}]}, {"charge": -1, "method": "HSE06", "net_spin_μB": 1, "structure": "One Pd lies 1.54 Å beyond the sheet's outer plane of atoms, in line with a site of Mo along the normal, with 3 Se at 2.46 Å and 1 Mo at 3.18 Å.", "largest_moments_μB": ["Mo 0.49", "Pd 0.07"], "Bader_charges_e": ["Pd -0.05"], "one_electron_levels_in_the_gap_eV": {"HSE06": ["0.13 (×2): up, filled, 49% on Mo, 26% on Pd, 16% on Se, 9% on S", "1.82: up, filled, 70% on Mo, 12% on Se, 11% on S, 7% on Pd", "0.17 (×3): down, filled, 49% on Mo, 24% on Pd, 15% on Se, 13% on S"], "r²SCAN+rVV10 with spin–orbit coupling": ["0.24 (×2): filled", "0.30 (×2): filled", "1.50: filled"]}, "charge_correction_eV": 0.72, "nearest_atoms": ["Pd 0.00 0.00 -3.17", "Se 0.00 1.94 -1.67", "Se 1.68 -0.97 -1.67", "Se -1.68 -0.97 -1.67", "Mo 0.00 0.00 0.01"], "next_states_found": [{"higher_by_eV": {"HSE06": 0.13}, "net_spin_μB": 1, "structure": "One Pd lies 1.83 Å beyond the sheet's outer plane of atoms, in a hollow, with 3 Se at 2.56 Å."}]}], "lowest_neutral_shapes_of_the_search": [{"method": "r²SCAN+rVV10, roughly, in the small cell", "above_the_lowest_eV": 0.0, "net_spin_μB": 0, "structure": "One Pd lies 1.38 Å beyond the sheet's outer plane of atoms, in line with a site of Mo along the normal, with 3 Se at 2.41 Å and 1 Mo at 2.98 Å."}, {"method": "r²SCAN+rVV10, roughly, in the small cell", "above_the_lowest_eV": 0.25, "net_spin_μB": 0, "structure": "One Pd lies 1.70 Å beyond the sheet's outer plane of atoms, in a hollow, with 3 Se at 2.52 Å."}, {"method": "r²SCAN+rVV10, roughly, in the small cell", "above_the_lowest_eV": 0.56, "net_spin_μB": 0, "structure": "One Pd lies 2.25 Å beyond the sheet's outer plane of atoms, in line with a site of Se along the normal, with 1 Se at 2.27 Å."}], "run_times": ["r²SCAN+rVV10 single point in our DFT code (48 atoms): 18 s on 4 vCPUs (AMD EPYC).", "r²SCAN+rVV10 rough relaxations of the search, up to eight in turn, in our DFT code, 15 runs (49 atoms): 104 to 1,876 s each on 4 vCPUs (AMD EPYC 9755).", "relaxations with a learned potential, and not DFT (49 atoms): 7 s on one shared H100.", "r²SCAN+rVV10 single point in our DFT code, 6 runs (108 to 109 atoms): 32 to 207 s each on 16 vCPUs (AMD EPYC, AMD EPYC 9755, Intel Xeon 6975P-C).", "r²SCAN+rVV10 relaxation in our DFT code, 11 runs (109 atoms): 99 to 698 s each on 16 vCPUs (AMD EPYC 9755, Intel Xeon 6975P-C, Intel Xeon Platinum 8488C).", "HSE06 single point in our DFT code (108 atoms): 18 s on one H200.", "HSE06 relaxation in our DFT code, 9 runs (109 atoms): 13 to 42 s each on one H100.", "HSE06 search for a lower electronic state in our DFT code, 5 runs (109 atoms): 43 to 114 s each on one H100.", "screened hybrid single point in our DFT code (108 atoms): 24 s on one H200.", "screened hybrid single point with a search for a lower electronic state in our DFT code, 5 runs (109 atoms): 37 to 114 s each on one H100.", "rev-vdW-DF2 single point in our DFT code (108 atoms): 30 s on 16 vCPUs (AMD EPYC).", "rev-vdW-DF2 relaxation with a search for a lower electronic state in our DFT code, 5 runs (109 atoms): 103 to 348 s each on 16 vCPUs (AMD EPYC 9755).", "r²SCAN+rVV10 search for a lower electronic state in our DFT code, 4 runs (109 atoms): 423 to 780 s each on 16 vCPUs (AMD EPYC 9755, Intel Xeon 6975P-C).", "r²SCAN+rVV10 spin–orbit single point in our DFT code (108 atoms): 14 s on one H200.", "r²SCAN+rVV10 spin–orbit single point with a search for a lower electronic state in our DFT code, 4 runs (109 atoms): 19 to 44 s each on one H100.", "r²SCAN+rVV10 single point in our DFT code (243 atoms): 13 s on one H200.", "r²SCAN+rVV10 relaxation in our DFT code, 4 runs (244 atoms): 21 to 28 s each on one H100."]}